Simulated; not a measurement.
{"formula": "C12H20N2O2", "space_group": "C2/c", "property": "band gap", "method": {"name": "HSE06, without phonons or spin–orbit coupling", "program": "dft"}, "notes": ["The least direct gap is taken within one spin.", "HSE06's band edges were sought on its k-mesh, at points where the ground state's bands lie at or near their edges, and where its own levels pointed to a narrower gap. So a place that symmetry doesn't fix is usually taken from those bands, and is only rough.", "Coordinates of k are in the reciprocal axes of the conventional cell.", "The remaining notes are on the crystal's structure and ground state.", "r²SCAN+rVV10 can choose the wrong magnetic order, or give one to a crystal that really has none."], "caution": "The crystal's structure or ground state is in some doubt; see the notes after the results.", "values": {"band_gap_eV": 3.33, "gap_type": "between opposite spins", "valence_top_at": "near k = (0.3, 0, 0.2)", "conduction_bottom_at": "near k = (0.49, 0, −0.31)", "least_direct_gap_eV": 4.69, "least_direct_gap_at": "near k = (0.6, 0.02, −0.49)", "sizes_of_the_largest_moments_within_atomic_spheres_μB": {"O": 0.28, "N": 0.23}}, "structure": {"cell": {"a": 8.002, "b": 14.265, "c": 10.195, "beta": 105.04}, "sites": [["C", "4e", 0, -0.0008, 0.25], ["C", "4e", 0, 0.2464, 0.25], ["C", "8f", 0.0149, 0.1858, 0.1298], ["C", "8f", 0.0207, 0.2452, 0.0079], ["C", "8f", 0.1628, 0.0606, 0.294], ["C", "8f", 0.1753, 0.1233, 0.1753], ["C", "8f", 0.1753, 0.498, 0.6577], ["H", "8f", 0.0122, 0.0452, 0.6654], ["H", "8f", 0.038, 0.2019, 0.9243], ["H", "8f", 0.0981, 0.2857, 0.5267], ["H", "8f", 0.0612, 0.4537, 0.6226], ["H", "8f", 0.1141, 0.2916, 0.2807], ["H", "8f", 0.1292, 0.2939, 0.0377], ["H", "8f", 0.1594, 0.4595, 0.2426], ["H", "8f", 0.1869, 0.0779, 0.0916], ["H", "8f", 0.1843, 0.4562, 0.0744], ["H", "8f", 0.209, 0.3325, 0.7952], ["O", "8f", 0.1895, 0.0923, 0.5281], ["N", "8f", 0.1384, 0.1221, 0.406]], "relaxed_in": "r²SCAN+rVV10", "starting_structure": "a measured one from the Crystallography Open Database"}, "ground_state": {"method": "r²SCAN+rVV10", "program": "dft", "energy_above_hull_meV_per_atom": 217, "band_gap_eV": 1.92, "magnetic_order": "ferromagnetic", "kind_of_order_is_decided_in_this_method": false}, "notes_on_the_results": {"notes": ["The valence top is in the majority spin, and the conduction bottom in the other.", "The remaining notes are on the crystal's structure and ground state.", "Its volume ends 7% smaller than in the measured structure from which it began. The calculation leaves out thermal and zero-point expansion.", "The magnetic order is undecided, since the lowest states are too close to rank with confidence."]}, "run_times": {"this_property": ["HSE06 single point with band energies (72 atoms, 18 k-points, bands at 7 k-points, spin-polarised): 86 s on 32 vCPUs (Intel Xeon)."]}}